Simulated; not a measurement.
{"formula": "Ag3VO4", "space_group": "C2/c", "property": "the band gap in LAK, TASK, mTASK or HLE17, semilocal stand-ins for a hybrid", "method": {"name": "a meta-GGA made for gaps, starting from the crystal as relaxed in r²SCAN", "program": "VASP 6.6.1", "settings": {"functional": "mTASK"}, "run_in": "mTASK", "in_general": "Each meta-GGA is self-consistent on the ground state's structure and magnetic order, without spin–orbit coupling. Against measured gaps, our mean signed errors for s–p semiconductors and for insulators over 4.5 eV were: TASK +0.1 and −0.5 eV, mTASK +0.4 and +0.5, LAK −0.2 and −2.4, HLE17 −0.3 and −1.7, and r²SCAN −0.6 and −2.5. All were low for oxides with empty d shells, and TASK averaged −0.7 in oxides and fluorides. VASP gives the levels, and our own scripts find the band edges. Any check in GPAW calls Libxc through a wrapper of our own for LAK and HLE17, and makes some of its PAW files afresh."}, "structure": {"cell": {"a": 10.083, "b": 4.986, "c": 10.202, "beta": 115.64}, "sites": [["Ag", "4a", 0, 0, 0], ["Ag", "8f", 0.2378, 0.4528, 0.0945], ["V", "4e", 0, 0.5358, 0.25], ["O", "8f", 0.0931, 0.3329, 0.3979], ["O", "8f", 0.1207, 0.2653, 0.7127]], "relaxed_in": "r²SCAN", "starting_structure": "a measured one from the Crystallography Open Database"}, "values": {"band_gap_in_mTASK_in_eV": 1.81, "excess_of_the_least_direct_gap_over_the_band_gap_in_mTASK_in_eV": 0.27}, "notes_on_the_results": {"notes": ["Band gap in mTASK, by VASP, on the structure that r²SCAN gave: 1.81 eV, indirect, from a point near k = (0, 0.6, 0) to a point near k = (0, 0.07, 0). The least direct gap is 2.08 eV, at a point near k = (0, 0.43, 0). Here k is in the reciprocal axes of the conventional cell.", "Band gap in r²SCAN itself, by our DFT code in the ground state: 1.16 eV, indirect, from a point near k = (0, 0.59, 0) to a point near k = (0, 0.13, 0)."]}, "run_times": {"this_calculation": ["VASP, mTASK ground state and band-edge search (16 atoms, 50 k-points): 12 min on 16 vCPUs (Intel Xeon)."]}}